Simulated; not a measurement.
{"formula": "Ca2PtO4", "space_group": "Pbam", "property": "infrared spectrum", "method": {"name": "r²SCAN, from the harmonic vibrations at Γ and the Born charges", "program": "dft", "known_error": "In our tests of r²SCAN on 200 measured infrared and Raman lines of 41 crystals, half of the frequencies were within 1.6% and nine in ten within 7%, soft ones worst, but no intensity was compared with a measurement."}, "notes": ["By symmetry, the optical modes are 6Ag + 6B1g + 3B2g + 3B3g, seen in Raman spectra alone; 3B1u + 7B2u + 7B3u, seen in infrared spectra alone; and 4Au, seen in neither.", "Only a few kinds of bond are examined in naming a mode's motion, so it may also stretch others.", "The lines are at their harmonic, transverse frequencies. Stability away from Γ wasn't calculated. Intensities are areas, averaged over directions and for a mole of the formula as it's written. A relative one has the largest as 100, and is null where symmetry forbids the line. Brackets give the direction of the field that is absorbed. Only the main shares of the kinetic energy are given.", "The values leave out spin–orbit coupling.", "The remaining notes are on the crystal's structure and ground state.", "In our tests on compounds of Rh, Ir, Pd, Pt or Au with oxygen or a halogen, the gap in r²SCAN was typically 30 to 50% narrower than HSE06's, which may itself be too wide."], "values": {"infrared_active_lines": 17, "strongest_line_cm-1": 459, "its_intensity_km_per_mol": 1449, "total_intensity_km_per_mol": 4173, "highest_polar_longitudinal_frequency_cm-1": 630, "lines": [{"frequency_cm-1": 98, "symmetry": "B2u (∥ b)", "relative_intensity": 0, "raman_active": false, "kinetic_energy": "Pt 83%, O 16%"}, {"frequency_cm-1": 98, "symmetry": "Au", "relative_intensity": null, "raman_active": false, "kinetic_energy": "Pt 86%"}, {"frequency_cm-1": 108, "symmetry": "B2g", "relative_intensity": null, "raman_active": true, "kinetic_energy": "Ca 77%, O 23%"}, {"frequency_cm-1": 110, "symmetry": "Ag", "relative_intensity": null, "raman_active": true, "kinetic_energy": "Ca 73%, O 27%"}, {"frequency_cm-1": 125, "symmetry": "B3u (∥ a)", "relative_intensity": 0, "raman_active": false, "kinetic_energy": "Pt 85%"}, {"frequency_cm-1": 164, "symmetry": "B1u (∥ c)", "relative_intensity": 3, "raman_active": false, "kinetic_energy": "Ca 59%, Pt 29%"}, {"frequency_cm-1": 166, "symmetry": "B3u (∥ a)", "relative_intensity": 7, "raman_active": false, "kinetic_energy": "Ca 80%"}, {"frequency_cm-1": 188, "symmetry": "B2u (∥ b)", "relative_intensity": 16, "raman_active": false, "kinetic_energy": "Ca 74%, Pt 21%"}, {"frequency_cm-1": 192, "symmetry": "B3u (∥ a)", "relative_intensity": 7, "raman_active": false, "kinetic_energy": "Ca 78%"}, {"frequency_cm-1": 205, "symmetry": "B3g", "relative_intensity": null, "raman_active": true, "kinetic_energy": "Ca 100%"}, {"frequency_cm-1": 207, "symmetry": "Au", "relative_intensity": null, "raman_active": false, "kinetic_energy": "Ca 100%"}, {"frequency_cm-1": 223, "symmetry": "Ag", "relative_intensity": null, "raman_active": true, "kinetic_energy": "Ca 97%"}, {"frequency_cm-1": 229, "symmetry": "B1g", "relative_intensity": null, "raman_active": true, "kinetic_energy": "Ca 63%, O 37%"}, {"frequency_cm-1": 262, "symmetry": "Ag", "relative_intensity": null, "raman_active": true, "kinetic_energy": "O 91%"}, {"frequency_cm-1": 282, "symmetry": "B1g", "relative_intensity": null, "raman_active": true, "kinetic_energy": "O 72%, Ca 28%"}, {"frequency_cm-1": 340, "symmetry": "B2u (∥ b)", "relative_intensity": 10, "raman_active": false, "kinetic_energy": "Ca 95%"}, {"frequency_cm-1": 344, "symmetry": "B1g", "relative_intensity": null, "raman_active": true, "kinetic_energy": "Ca 98%"}, {"frequency_cm-1": 371, "symmetry": "B3u (∥ a)", "relative_intensity": 0, "raman_active": false, "kinetic_energy": "O 94%"}, {"frequency_cm-1": 374, "symmetry": "B2u (∥ b)", "relative_intensity": 2, "raman_active": false, "kinetic_energy": "O 88%"}, {"frequency_cm-1": 381, "symmetry": "B3g", "relative_intensity": null, "raman_active": true, "kinetic_energy": "O 100%"}, {"frequency_cm-1": 386, "symmetry": "Ag", "relative_intensity": null, "raman_active": true, "kinetic_energy": "O 80%, Ca 20%"}, {"frequency_cm-1": 411, "symmetry": "B2g", "relative_intensity": null, "raman_active": true, "kinetic_energy": "O 77%, Ca 23%"}, {"frequency_cm-1": 415, "symmetry": "B3u (∥ a)", "relative_intensity": 31, "raman_active": false, "kinetic_energy": "O 84%, Ca 16%"}, {"frequency_cm-1": 419, "symmetry": "Au", "relative_intensity": null, "raman_active": false, "kinetic_energy": "O 100%"}, {"frequency_cm-1": 441, "symmetry": "B1u (∥ c)", "relative_intensity": 11, "raman_active": false, "kinetic_energy": "O 85%"}, {"frequency_cm-1": 456, "symmetry": "Au", "relative_intensity": null, "raman_active": false, "kinetic_energy": "O 87%", "motion": "stretches Pt–O"}, {"frequency_cm-1": 459, "symmetry": "B1u (∥ c)", "relative_intensity": 100, "raman_active": false, "kinetic_energy": "O 84%", "motion": "stretches Pt–O"}, {"frequency_cm-1": 489, "symmetry": "B2g", "relative_intensity": null, "raman_active": true, "kinetic_energy": "O 100%", "motion": "stretches Pt–O"}, {"frequency_cm-1": 489, "symmetry": "B3g", "relative_intensity": null, "raman_active": true, "kinetic_energy": "O 100%", "motion": "stretches Pt–O"}, {"frequency_cm-1": 494, "symmetry": "B2u (∥ b)", "relative_intensity": 51, "raman_active": false, "kinetic_energy": "O 86%", "motion": "stretches Pt–O"}, {"frequency_cm-1": 498, "symmetry": "B1g", "relative_intensity": null, "raman_active": true, "kinetic_energy": "O 92%"}, {"frequency_cm-1": 508, "symmetry": "B2u (∥ b)", "relative_intensity": 4, "raman_active": false, "kinetic_energy": "O 96%"}, {"frequency_cm-1": 508, "symmetry": "B3u (∥ a)", "relative_intensity": 38, "raman_active": false, "kinetic_energy": "O 84%, Pt 16%", "motion": "stretches Pt–O"}, {"frequency_cm-1": 533, "symmetry": "Ag", "relative_intensity": null, "raman_active": true, "kinetic_energy": "O 100%", "motion": "stretches Pt–O"}, {"frequency_cm-1": 549, "symmetry": "B2u (∥ b)", "relative_intensity": 8, "raman_active": false, "kinetic_energy": "O 87%", "motion": "stretches Pt–O"}, {"frequency_cm-1": 550, "symmetry": "B1g", "relative_intensity": null, "raman_active": true, "kinetic_energy": "O 100%", "motion": "stretches Pt–O"}, {"frequency_cm-1": 585, "symmetry": "Ag", "relative_intensity": null, "raman_active": true, "kinetic_energy": "O 100%", "motion": "stretches Pt–O"}, {"frequency_cm-1": 595, "symmetry": "B3u (∥ a)", "relative_intensity": 0, "raman_active": false, "kinetic_energy": "O 88%", "motion": "stretches Pt–O"}, {"frequency_cm-1": 604, "symmetry": "B1g", "relative_intensity": null, "raman_active": true, "kinetic_energy": "O 96%", "motion": "stretches Pt–O"}]}, "structure": {"cell": {"a": 5.736, "b": 9.49, "c": 3.226}, "sites": [["Ca", "4g", 0.0781, 0.3154, 0], ["Pt", "2b", 0, 0, 0.5], ["O", "4g", 0.2127, 0.048, 0], ["O", "4h", 0.137, 0.8026, 0.5]], "relaxed_in": "r²SCAN", "starting_structure": "a calculated one from the Open Quantum Materials Database"}, "ground_state": {"method": "r²SCAN", "program": "dft", "energy_above_hull_meV_per_atom": 0, "magnetic_order": "none"}, "notes_on_the_results": {"notes": ["The Born charges, as means over directions and each element's atoms, are 2.48 for Ca, 2.84 for Pt and −1.95 for O. A line's dipole needn't follow from the mean Born charges, since their principal values run from 2.07 to 3.14 for Ca, from 1.29 to 4.55 for Pt and from −2.80 to −0.93 for O."]}, "run_times": {"this_property": ["r²SCAN DFPT Γ-point phonons, permittivity and Born charges with their ground state (14 atoms, 135 k-points, further k-points of its own for the field's response): 57 s on 16 vCPUs (Intel Xeon)."]}}